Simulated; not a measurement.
{"formula": "CeAg2SnBr8", "space_group": "P2/m", "property": "magnetic ordering temperature, exchange couplings and magnons", "method": {"name": "r²SCAN linear response, with a classical Monte Carlo", "program": "The DFT code and UppASD 6.0.2", "known_error": "Our tests had too few crystals with such spins to give its error, but a weak ferromagnet's temperature can be over ten times too high."}, "notes": ["These values belong to the calculated collinear order, which may well not be the real one, and another order would have others.", "The spins are turned slightly, with all the electrons free to relax, and the energy is mapped on E = −Σ J e·e over pairs of unit vectors, so a positive J favours parallel spins.", "The response is on a k-mesh of 256 points, with 132 empty bands and a smearing of 0.1 eV.", "The Curie–Weiss temperature is much rougher than an ordering temperature, and can have the wrong sign where couplings compete.", "The remaining notes are on the crystal's structure and ground state.", "r²SCAN leaves the 4f electron of trivalent Ce at the Fermi level, which can make an insulator a metal. A partly filled 4f shell has several states in r²SCAN, and a calculation can end in one that is up to 0.1 eV per atom above the lowest.", "Without a U, r²SCAN+rVV10 can turn an insulating oxide or halide with moments into a metal.", "r²SCAN+rVV10 can give a metal moments that are too large, or that the real one lacks, and can choose the wrong order."], "caution": "Some of these results are doubtful; see the notes after them.", "structure": {"cell": {"a": 6.472, "b": 8.454, "c": 6.824, "beta": 93.1}, "sites": [["Ag", "2i", 0, 0.2558, 0], ["Ce", "1g", 0.5, 0, 0.5], ["Sn", "1h", 0.5, 0.5, 0.5], ["Br", "2m", 0.2361, 0, 0.1538], ["Br", "2n", 0.2302, 0.5, 0.168], ["Br", "4o", 0.2584, 0.2515, 0.6616]], "relaxed_in": "r²SCAN+rVV10", "starting_structure": "a calculated one from the Alexandria database"}, "values": {"curie_temperature_K": null}, "ground_state": {"method": "r²SCAN+rVV10", "program": "dft", "energy_above_hull_meV_per_atom": 74, "magnetic_order": "ferromagnetic", "kind_of_order_is_decided_in_this_method": false}, "notes_on_the_results": {"notes": ["Because of the f moments of Ce, none of the figures below is given as a value.", "An oxide or a halide without a gap is often a false metal, whose couplings can be far from the real crystal's.", "In this calculation it is a metal. Its spins are Ce 0.77 μB, with what they induce around them. Spin–orbit coupling is left out, and the functional describes the f moments of Ce badly, so what follows may be far from the truth.", "The chief couplings in meV, each with the first atom's number of such neighbours: Ce–Ce −0.01 (2 at 6.47 Å), +0.03 (2 at 8.45 Å), −0.06 (2 at 9.15 Å).", "All of one atom's couplings add up to: Ce −0.05 meV. The model fades them out between 7 and 14 Å, and each sum is of the faded ones, though the chief couplings are given whole.", "Cooled in UppASD, the model ends in another collinear order, 0.12 meV per spin below this order. In that state the Ce–Ce pairs at 6.47 Å that are parallel in this order have a mean cosine of −1.00, and the Ce–Ce pairs at 9.15 Å that are parallel in this order have a mean cosine of −1.00.", "In a classical Monte Carlo (UppASD) the cooled state orders at 0.51 K, against 0.71 K in mean field. That state isn't the collinear order that was calculated. Couplings from small turns may not hold so far from the calculated order, so they suggest only that turning some spins would lower it. Moments this small change their size as they turn, which the model leaves out, so the temperatures may be wrong by a factor of two or more. The Curie–Weiss temperature is −0.21 K.", "The remaining notes are on the crystal's structure and ground state.", "The magnetic order is undecided, since the lowest states are too close to rank with confidence.", "The ground state's Fermi level lies about 0.3 eV below a gap of about 0.6 eV, with 1 hole between them for every 12 atoms."]}, "run_times": {"this_property": ["r²SCAN single point (12 atoms, 48 k-points, spin-polarised, light settings): 67 s on 4 vCPUs (Intel Xeon).", "r²SCAN single point with exchange couplings (12 atoms, 256 k-points, spin-polarised): 7.7 min on 32 vCPUs (Intel Xeon).", "UppASD, classical Heisenberg Monte Carlo temperature scan with the model's ground state (1 spin and 15 couplings per cell, supercells of some thousands of spins): 17 s on 16 vCPUs (Intel Xeon).", "Together these used 4.3 vCPU-hours."]}}